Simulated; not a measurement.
{"formula": "Na2AgRhO4", "space_group": "P2/m", "property": "relaxed structure and formation energy", "method": {"name": "r²SCAN", "program": "dft", "known_error": "On oxides and halides in our tests, it missed measured formation enthalpies by 0.07 eV per atom and volumes by 1% on average. Its competing phases and elements may have used any of our builds. Put on one zero, their energies agreed within 0.13 meV per atom in nine of ten, but about one magnetic run in fifty ended in another state."}, "notes": ["A learned potential took the relaxation's first steps, and DFT finished it. No distortion of lower symmetry was looked for, except any that an order of spins or orbitals brings, so the crystal may be unstable against one.", "The hull is built from a list of measured and predicted phases of these elements, in the same method. Most of those were relaxed by a learned potential and then loosely by DFT, which in a few left the potential's cell as it was.", "In our tests the cohesive energies of 22 transition metals missed by 0.4 eV per atom on average, and a compound carries its elements' errors in proportion.", "The states at the Fermi level are averaged over about 0.1 eV.", "A label such as Na1 counts that element's sites, in the structure's order.", "The formation energy is relative to bcc Na, fcc Ag, fcc Rh and O₂ molecules.", "Our list of phases has no other structure of this formula, so none was compared.", "Without a U, r²SCAN can turn an insulating oxide or halide with moments into a metal.", "The calculation leaves out spin–orbit coupling, which is strong on Rh, and can change or remove the moments, and with them the order and any gap.", "r²SCAN can give a metal moments that are too large, or that the real one lacks, and can choose the wrong order."], "caution": "Some of these results are doubtful; see the notes after them.", "values": {"formation_energy_eV_per_atom": -1.079, "energy_above_hull_meV_per_atom": 27, "cohesive_energy_eV_per_atom": 3.81, "band_gap_eV": 0.0, "states_at_fermi_level_per_eV_per_atom": 0.33, "unenhanced_sommerfeld_coefficient_mJ_per_K2_per_mol_of_atoms": 0.77, "density_g_per_cm3": 5.59, "volume_Å3_per_atom": 11.91, "magnetic_order": "antiferromagnetic", "kind_of_order_is_decided_in_this_method": false, "net_moment_μB_per_formula_unit": 0.0, "dimensions_of_bonding": 3, "is_polar": false, "nearest_neighbours_Å": {"Rh–O": 2.0, "Ag–O": 2.13, "Na–O": 2.31}, "neighbours": {"Na1": "6 O (2 at 2.31 and 4 at 2.36 Å) [NaO₆ octahedron, angles 76 to 104°]", "Na2": "6 O (4 at 2.35 and 2 at 3.08 Å), 2 Rh at 3.05 Å and 2 Na at 3.10 Å [2 more O at 3.33 Å]", "Ag": "6 O (4 at 2.13 and 2 at 2.77 Å)", "Rh": "6 O (2 at 2.00 and 4 at 2.03 Å) [RhO₆ octahedron, angles 81 to 99°]", "O1": "2 Rh at 2.03 Å (99° apart), 3 Na (1 at 2.31 and 2 at 2.35 Å) and 1 Ag at 2.77 Å", "O2": "1 Rh at 2.00 Å, 2 Ag at 2.13 Å and 3 Na (2 at 2.36 and 1 at 3.08 Å)"}, "shortest_distances_of_other_pairs_Å": {"Na–Ag": 3.05, "Ag–Ag": 3.1, "Rh–Rh": 3.1, "Ag–Rh": 3.42}, "lowest_mixture_of_other_formulas": [{"formula": "Na2RhO3", "space_group": "C2/m", "share_of_atoms": 0.607, "formation_energy_eV_per_atom": -1.408, "structure_is_by_analogy": true}, {"formula": "NaAg3O4", "space_group": "Pm-3n", "share_of_atoms": 0.286, "formation_energy_eV_per_atom": -0.514, "structure_is_by_analogy": true}, {"formula": "NaRh2O4", "space_group": "Pnma", "share_of_atoms": 0.083, "formation_energy_eV_per_atom": -1.208, "structure_is_from": "the Materials Project"}, {"formula": "Ag3O", "space_group": "P-31m", "share_of_atoms": 0.024, "formation_energy_eV_per_atom": -0.128, "structure_is_from": "the Materials Project"}], "energy_above_that_mixture_meV_per_atom": 27}, "structure": {"cell": {"a": 5.707, "b": 3.096, "c": 6.091, "beta": 117.74}, "sites": [["Na", "1a", 0, 0, 0], ["Na", "1h", 0.5, 0.5, 0.5], ["Ag", "1c", 0, 0, 0.5], ["Rh", "1e", 0.5, 0.5, 0], ["O", "2m", 0.4574, 0, 0.1937], ["O", "2n", 0.1106, 0.5, 0.7712]], "relaxed_in": "r²SCAN", "before_relaxation": {"source": "a calculated one from the Alexandria database", "space_group": "P2/m", "cell": {"a": 5.812, "b": 3.145, "c": 6.185, "beta": 117.54}, "sites": [["Na", "1a", 0, 0, 0], ["Na", "1h", 0.5, 0.5, 0.5], ["Ag", "1c", 0, 0, 0.5], ["Rh", "1e", 0.5, 0.5, 0], ["O", "2m", 0.4564, 0, 0.1936], ["O", "2n", 0.1156, 0.5, 0.7733]]}}, "notes_on_the_results": {"notes": ["Through its 6 O, Na1 shares edges with 6 Na, 2 Ag and 4 Rh, and corners with 6 Ag. Through its 6 O, Na2 shares edges with 6 Na, 4 Ag and 2 Rh, and corners with 6 Rh. Through its 6 O, Ag shares edges with 6 Na, 2 Ag and 4 Rh, and corners with 6 Na. Through its 6 O, Rh shares edges with 6 Na, 4 Ag and 2 Rh, and corners with 6 Na.", "The magnetic order is undecided, since the lowest states are too close to rank with confidence."]}, "run_times": {"relaxation_and_ground_state": ["The learned potential PET-MAD, first guess at the structure, which DFT may not use (8 atoms): 11 s on 4 vCPUs (AMD EPYC).", "r²SCAN single point, 7 runs (8 atoms): from 6 s (288 k-points, light settings) to 19 s (288 k-points, spin-polarised, light settings) on 4 vCPUs, summing to 85 s.", "r²SCAN single point, 15 runs (spin-polarised): from 5 s (16 atoms, 144 k-points, light settings) to 37 s (32 atoms, 256 k-points) on 16 vCPUs, summing to 3.9 min.", "r²SCAN relaxation, 2 runs (spin-polarised, 7 steps): 9 s (8 atoms, 420 k-points) and 75 s (32 atoms, 108 k-points) on 16 vCPUs (AMD EPYC).", "r²SCAN single point with band energies (16 atoms, 512 k-points, bands at 332 k-points, spin-polarised): 23 s on 16 vCPUs (AMD EPYC).", "Together these used 97 vCPU-minutes."]}}